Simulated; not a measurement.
{"formula": "Pd2CuAu", "space_group": "P4/mmm", "property": "band gap", "method": {"name": "HSE06, without phonons or spin–orbit coupling", "program": "dft", "known_error": "In our tests HSE06 closed several narrow gaps, of up to 0.3 eV, and an optical one of 0.75 eV. A zero can also be false where the real crystal has a lower symmetry."}, "caution": "The crystal's structure or ground state is in some doubt; see the notes after the results.", "structure": {"cell": {"a": 3.876, "c": 3.938}, "sites": [["Pd", "2e", 0, 0.5, 0.5], ["Cu", "1a", 0, 0, 0], ["Au", "1c", 0.5, 0.5, 0]], "relaxed_in": "r²SCAN", "starting_structure": "a calculated one from the Alexandria database"}, "values": {"band_gap_eV": 0.0, "band_gap_with_spin_orbit_eV": null}, "ground_state": {"method": "r²SCAN", "program": "dft", "energy_above_hull_meV_per_atom": 20, "band_gap_eV": 0.0, "band_gap_with_spin_orbit_eV": 0.0, "magnetic_order": "none"}, "notes_on_the_results": {"notes": ["HSE06 with spin–orbit coupling wasn't run, since so plain a metal would have no gap with it either.", "The remaining notes are on the crystal's structure and ground state.", "Another structure of this formula, one from Alexandria in space group P4/mmm too but with its atoms arranged differently, lies 8 meV per atom below the crystal."]}, "run_times": {"this_property": ["HSE06 single point with band energies (4 atoms, 250 k-points, bands at 12 k-points): 18 s on 16 vCPUs (Intel Xeon)."]}}